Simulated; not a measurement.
{"formula": "Tl9CeTe6", "space_group": "I4/m", "property": "orbital make-up of the electronic states", "method": {"name": "r²SCAN+rVV10, with Löwdin's projections of the states", "program": "our DFT code", "known_error": "In our tests on 61 crystals, our DFT code and VASP agreed within 0.05 eV on a centre and 1 point on a share nine times in ten, but another choice of orbitals often changes a share by 10 to 60% of itself, and typically moves a centre by 0.1 eV, or by 0.3 for an early metal's d and 0.7 for a metal's p."}, "notes": ["Our DFT code projects the states on free atoms' orbitals, made orthogonal by Löwdin's method, and our own script averages over energy, so counts and shares are approximate.", "The values leave out spin–orbit coupling.", "The remaining notes are on the crystal's structure and ground state.", "r²SCAN leaves the 4f electron of trivalent Ce at the Fermi level, which can make an insulator a metal. A partly filled 4f shell has several states in r²SCAN, and a calculation can end in one that is up to 0.1 eV per atom above the lowest.", "Beside the open 4f shell of trivalent Ce, Eu or Yb, the gap in r²SCAN+rVV10 usually opens at the 4f levels, and was 4 to 8 times too narrow in our tests on five oxides.", "With spin–orbit coupling a gap in r²SCAN+rVV10 is usually too narrow, so it needn't be nearer the real one than the gap without.", "r²SCAN+rVV10 can choose the wrong magnetic order, or give one to a crystal that really has none."], "caution": "The crystal's structure or ground state is in some doubt; see the notes after the results.", "values": {"filled_shells": null, "shares_of_the_band_edges_percent": null}, "structure": {"cell": {"a": 8.924, "c": 13.222}, "sites": [["Tl", "2a", 0, 0, 0], ["Tl", "16i", 0.1367, 0.3428, 0.16], ["Ce", "2b", 0, 0, 0.5], ["Te", "4e", 0, 0, 0.2596], ["Te", "8h", 0.1711, 0.6531, 0]], "relaxed_in": "r²SCAN+rVV10", "starting_structure": "a calculated one from the Materials Project"}, "ground_state": {"method": "r²SCAN+rVV10", "program": "our DFT code", "energy_above_hull_meV_per_atom": 0, "magnetic_order": "ferromagnetic", "kind_of_order_is_decided_in_this_method": false}, "notes_on_the_results": {"notes": ["A run for this analysis departs from the ground state's: a moment differs by 2.09 μB. So one of the two isn't converged, or they are in different states. For that reason its figures, which follow, don't count as the crystal's values. Filled states per atom, of the shells that this analysis covers, with their centre, and in brackets their mean energies around the 10% and the 90% mark: Tl 6s, 1.8 electrons at −5.20 eV (−7.15 to −1.30); Tl 6p, 1.2 electrons at −3.98 eV (−10.75 to −1.22); Ce 5d, 1.8 electrons at −3.01 eV (−9.47 to −1.03); Ce 4f, 1.3 electrons at −0.15 eV (−1.34 to 0.00); Te 5s, 1.7 electrons at −10.65 eV (−11.83 to −7.98); Te 5p, 4.3 electrons at −1.95 eV (−4.69 to −0.77). Energies are from the valence-band top, and states are counted down to −12 eV, or −17 for Tl 6s, Tl 6p, Ce 5d, Te 5s and Te 5p. A shell may have gaps between its marks, and a little weight in a distant band can pull either one far out. The d shell of Ce is wide enough to take in part of its neighbours' states, so its count can be too high.", "A run for this analysis departs from the ground state's: a moment differs by 2.09 μB. So one of the two isn't converged, or they are in different states. For that reason its figures, which follow, don't count as the crystal's values. States within 0.3 eV of the valence-band top: 93% Ce 4f, 4% Te 5p, 2% Tl 6s and 1% Tl 6p. The highest filled state itself is 98% Ce 4f and 1% Te 5p. States within 0.3 eV of the conduction-band bottom: 49% Tl 6p, 29% Ce 4f, 6% Te 5s, 5% Te 5p, 4% Ce 5d, 4% Tl 6s and 3% in other orbitals. The lowest empty state itself is 77% Tl 6p, 8% Te 5s, 8% Tl 6s, 2% Te 5p, 1% Ce 5d and 4% in other orbitals. The analysis covers only Tl 6s, Tl 6p, Ce 5d, Ce 4f, Te 5s and Te 5p, so any other shell, such as the s of Ce, counts among the other orbitals, however large its part. The other spin's edge lies 0.04 eV below the top and 0.02 eV above the bottom. The top and the bottom have opposite spins.", "The remaining notes are on the crystal's structure and ground state.", "The magnetic order is undecided, since the lowest states are too close to rank with confidence. The spins lie 8.9 Å or more apart and hardly couple, so they would be paramagnetic at all but the lowest temperatures."]}, "run_times": {"this_property": ["Our DFT code, r²SCAN+rVV10 single point with density of states, 2 runs (16 atoms, 9×9×9 k-mesh for the density of states, spin-polarised): 2.6 min (5×5×5 k-mesh) and 4.6 min (7×7×7 k-mesh) on 16 vCPUs (AMD EPYC)."]}}